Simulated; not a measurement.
{"title": "A matched pair for the selective deposition of Mo: MoOCl₄, with BuPO₃H₂ as the inhibitor, on TiN(100) and on SiO₂", "precursor": "MoOCl₄ [tetrachlorooxomolybdenum]", "inhibitor": "BuPO₃H₂ [butylphosphonic acid]", "co-reactant": "H₂ [hydrogen]", "series": ["Selective deposition: each precursor, after BuPO₃H₂ [butylphosphonic acid], on two surfaces. The first is bare TiN(100), and the second is amorphous SiO₂ with 4.1 OH per nm²", "Selective deposition: MoOCl₄ [tetrachlorooxomolybdenum], after each inhibitor, on two surfaces. The first is bare TiN(100), and the second is amorphous SiO₂ with 4.1 OH per nm²"], "method": "Plane-wave PAW DFT, on periodic slabs. Learned potentials quenched any glass and proposed the poses and paths, and r²SCAN+rVV10 refined the lowest, so it gives the structures, bond lengths and charges. The other functionals' energies are single points on those structures, with hybrids only where the slab has a gap. A lower pose or path may exist, and only a few sorts of first reaction were searched. On a layer those were up to three sorts at what is left of the surface, and one attack on the inhibitor.", "known_errors": "Such calculations failed our test of whether they predict a measured selectivity. A kinetic rule, which we fixed beforehand, turned their energies into a call of growth on one surface, on the other, or with no selectivity. It was right for 22 of 50 published cases (44%), where always saying “no selectivity” is right for 25. Of the 25 selective cases it got 6 and had 3 backwards, and it called 9 of the other 25 selective. Where all the functionals agreed it was right for 19 of 38. On 24 further cases it got 11, as does that same guess. This tests the slabs, the energies and that rule together, and says nothing of any one energy's accuracy. The simpler comparisons of rates that are given here weren't tested themselves, and neither they nor the methods' agreement should be read as a forecast of whether or where a film grows. Each surface is one small, ideal patch, which is taken to stay as it is. A rate is that of the most reactive site that was found, however scarce, so a face with few such sites can seem as reactive as one with many. Steps, grain boundaries, dirt, later reactions, the precursor's decomposition in the gas and the growth of nuclei are left out, so a ratio of first steps' rates isn't a film's selectivity. This method's transition states missed our check against measurements: r²SCAN+rVV10 put 18 of 19, mostly of small molecules on silicon and metals, lower against the gas than experiments do, and was off by 0.38 eV on average (76% of their mean size, or 3.7 decades in a rate at 250 °C), and rev-vdW-DF2 by 0.30 eV (59%). A second check judged r²SCAN+rVV10's mean errors by pass marks that we fixed beforehand. Its measurements are mostly of small molecules, and its desorptions mostly of weakly bound ones, near 200 K. The 55 free-energy barriers to desorption from metals were 22% off, mostly too high, which passes, but is no better than guessing one value for all (rev-vdW-DF2 was 30% off, mostly too low, and misses). Without Au and Ag r²SCAN+rVV10's error is 32%, which would miss. The 31 on bare oxides and graphite were 18% off, which passes (rev-vdW-DF2 was 29% off, and misses). The 20 prefactors of desorption were 1.5 decades off, mostly too high, which only just passes, but is no better than guessing one value for all. The 16 free-energy barriers to a first reaction on metals were 26% off, mostly too low, which misses (rev-vdW-DF2 was 26% off, mostly too low, and misses). The 14 free-energy barriers to a layer's decomposition on metals were 51% off, mostly too high, which misses, and is no better than guessing one value for all (rev-vdW-DF2 was 50% off, and misses). The worst was four times too high, in a perfect layer that left its fragments no free site, and 3 more layers gave no value. The 10 chances that a precursor reacts at a collision were 4.2 decades off, too high in 8, which misses, and is no better than guessing one value for all (rev-vdW-DF2 was 4.0 decades off, too high in 8, and misses). About half of those references are our estimates from the dose that saturates a face, whereas the calculation is for its best site. The 12 chances that H₂ or CH₄ reacts at a collision with a metal were 1.6 decades off, too high in 12, which passes (rev-vdW-DF2 was 1.0 decades off, too high in 10, and passes). The 43 full layers' densities were 27% off, which misses. On metals the outcome was right for 42 of 43 molecules that react on heating, and 18 of 27 that leave whole, which misses. Another 5 of its slowest cases hadn't ended. No rate was checked for a precursor of Mo, Ru or Hf, on a native oxide, or for any precursor on a layer. The SiO₂ slab isn't in its lowest form. The values here count from the slab as it was prepared, unless they say otherwise.", "definitions": "Energies are electronic ones, in eV, with no zero-point term. A binding energy, a top and a reaction energy count from the surface and the molecule apart, and are negative where they lie lower. A reaction's top is its highest saddle, or what stands in for one, and its products may lie higher still. Its barrier is that top above the whole molecule's bound state, as it's given. No barrier was searched between that state and the gas or a path's start, so the desorption barrier is taken as the binding's size. A reaction's values are those of the site where its path was followed, and its product may lie lower at another. A table of the fastest reaction's rates takes each method's own fastest at each temperature. But on a layer each reaction's way in from the gas was followed too, and gives the top where it's the harder step. A layer's loss counts from the intact layer, with any co-reactant apart. It's that of one of the better-held molecules, so a weaker one may go sooner, and the last ones later. A method that has no value for it is given r²SCAN+rVV10's in the fates. Those and the uptakes are a freshly dosed layer's, before any co-reactant. A star marks what is bound to the surface, and ·H a molecule or ligand that has taken up a hydrogen.", "rates": {"about": "Rates are by transition-state theory, from each named method's energies on r²SCAN+rVV10's structures, with a value for each temperature. The spread is the range of the methods' logarithms. rev-vdW-DF2 and optB88-vdW are close kin, so their agreement shows little. Gases are ideal, with their translation, rigid rotation, symmetry number and spin. Calculated vibrations are r²SCAN+rVV10's harmonic ones, of the whole molecule and of the surface's light atoms that it engages. A small imaginary one counts as real, and any under 50 cm⁻¹ is raised to that. Vibrations from the clean face are r²SCAN+rVV10's harmonic ones for the same sort of state without the inhibitor, so they leave out any entropy that crowding takes. Estimated vibrations come from a rule of ours, which turns a gas's rigid motions into soft vibrations and is fitted to calculated ones, so their prefactors are only typical ones. On 919 calculated states, most of them outside that fit, it misses the free energy's thermal part by 12% on average (about 13-fold in a rate at 280 °C), and by far more with bulky ligands, so it's shifted to match a like calculated state where there is one. Every site is taken to cover 0.2 nm², to match the calculated one, to ignore its neighbours and to trap each molecule that strikes it while it's empty. Desorption follows from that by detailed balance. “At once” marks a constant over kT/h, about 10¹³ s⁻¹, where this theory fails and no spread is given. A reaction's rate is how fast an unreacted site is converted for good, if that were its only reaction. A product can fall back until its by-product leaves, or until a further step uses it up, which is assumed to take a second. Only the time that a site spends unreacted is counted, so a rate can exceed that step's. A reaction with no barrier, whose product lies below the bound molecule, is taken straight from the gas, with no wait as that molecule, so its rate is an upper limit. A layer's group that leaves as a molecule counts as lost only once it's in the gas. An H atom that splits off an arriving molecule on a metal is assumed not to return. The rate includes the wait for a molecule, so it can't exceed the collisions, and methods that all reach that limit may still differ on the barrier. Tunnelling, other conformers and a weakly bound molecule's free gliding are left out, so the spread isn't the whole error. These are single steps on an ideal face, and not rates of growth.", "celsius": [250, 400, 550], "pressures_Pa": {"precursor": 10, "inhibitor": 100, "co-reactant": 100}}, "surfaces": {"TiN(100)": {"is": "bare TiN(100)", "work_function_eV": {"r²SCAN+rVV10": 2.79}}, "SiO₂": {"is": "amorphous SiO₂ with 4.1 OH per nm²", "note": "This is one patch of 1.5 nm² of one glass, whose sites differ from each other and from other patches'. It has strained small rings, and hollows about 5 Å deep.", "slab's_band_edges_from_the_vacuum_eV": {"r²SCAN+rVV10": {"highest_filled": -8.15, "lowest_empty": -1.93}, "HSE06-D3(BJ)": {"highest_filled": -9.09, "lowest_empty": -1.75}}}}, "precursor_on_the_clean_surfaces": {"TiN(100)": {"doubts": ["Some of these results are doubtful; see the notes after them."], "whole_molecule": {"held_by": "1 bond between its O and the face's Ti, 3 bonds between its Cl and the face's Ti and 1 bond between its Mo and the face's N", "shortest_distances_Å": {"its O to the face's Ti": 1.75, "its Cl to the face's Ti": 2.41, "its Mo to the face's N": 2.2}, "its_most_stretched_bond": "Mo–O, by 22%", "bader_charge_of_the_bound_molecule_e": -1.71, "binding_energy_eV": {"r²SCAN+rVV10": -6.12, "rev-vdW-DF2": -5.04, "optB88-vdW": -5.32, "spread": "1.08 eV (18%)"}, "vibrations": "calculated", "desorption": {"log10_prefactor_per_second_at_400_C": 18.3, "log10_rate_constant_per_second": {"r²SCAN+rVV10": [-39.4, -26.5, -18.4], "rev-vdW-DF2": [-29.1, -18.5, -11.8], "optB88-vdW": [-31.7, -20.5, -13.5], "spread": [10.3, 8.0, 6.6]}}}, "fastest_reaction_by_r²SCAN+rVV10_at_400_C": {"equation": "MoOCl₄ → MoOCl₃* + Cl*", "doubts": ["Some of these results are doubtful; see the notes after them."], "sort": "scission of its Mo–Cl bond", "lengths_at_its_top_Å": {"Mo–Cl, parting": 3.35}, "bader_charge_of_the_gas's_atoms_at_its_end_e": -2.06, "reaction_energy_eV": {"r²SCAN+rVV10": -6.42, "rev-vdW-DF2": -5.38, "optB88-vdW": -5.67, "spread": "1.04 eV (16%)"}, "vibrations": "calculated", "log10_prefactor_per_second_at_400_C": 12.6, "notes_on_the_results": {"doubts": ["By r²SCAN+rVV10 at 400 °C its product mostly falls back, so its rate rests on the assumed further step, and would be higher if that is quicker."]}}, "notes_on_the_results": {"doubts": ["The bound molecule has a bond far longer than in the gas (Mo–O, by 22%), so it's only loosely called whole."]}}, "SiO₂": {"cell": "1.45 nm², 101 atoms before the gas, 1×1 k-points and 540 eV", "whole_molecule": {"held_by": "1 bond between its Mo and the face's O and 1 hydrogen bond between its Cl and the face's H", "shortest_distances_Å": {"its Mo to the face's O": 2.42, "its Cl to the face's H": 2.36}, "its_most_stretched_bond": "Mo–Cl, by 4%", "bader_charge_of_the_bound_molecule_e": -0.02, "binding_energy_eV": {"r²SCAN+rVV10": -0.96, "rev-vdW-DF2": -0.78, "optB88-vdW": -0.95, "HSE06-D3(BJ)": -0.97, "ωB97M-V": -0.99, "spread": "0.21 eV (22%)"}, "vibrations": "calculated", "desorption": {"log10_prefactor_per_second_at_400_C": 17.2, "log10_rate_constant_per_second": {"r²SCAN+rVV10": [9.2, 11.0, 12.1], "rev-vdW-DF2": [10.9, 12.3, 13.2], "optB88-vdW": [9.3, 11.0, 12.1], "HSE06-D3(BJ)": [9.0, 10.9, 12.0], "ωB97M-V": [8.9, 10.7, 11.9], "spread": [2.0, 1.6, 1.3]}}}, "fastest_reaction_by_r²SCAN+rVV10_at_400_C": {"equation": "O–H* + MoOCl₄ → O–MoOCl₃* + HCl", "doubts": ["Some of these results are doubtful; see the notes after them."], "sort": "exchange of its Cl with the face's O–H", "lengths_at_its_top_Å": {"O–Mo, forming": 3.18}, "reaction_energy_with_the_by_product_in_the_gas_eV": {"r²SCAN+rVV10": 0.03, "rev-vdW-DF2": 0.08, "optB88-vdW": -0.03, "HSE06-D3(BJ)": -0.04, "ωB97M-V": -0.06, "spread": "0.14 eV"}, "the_same_with_the_product_settled_to_a_lower_form_which_the_rates_do_not_use_eV": {"r²SCAN+rVV10": -0.5, "rev-vdW-DF2": -0.35, "optB88-vdW": -0.5, "HSE06-D3(BJ)": -0.54, "ωB97M-V": -0.63, "spread": "0.28 eV (56%)"}, "desorption_barrier_of_the_by_product_eV": {"r²SCAN+rVV10": 0.5, "rev-vdW-DF2": 0.4, "optB88-vdW": 0.44, "HSE06-D3(BJ)": 0.42, "ωB97M-V": 0.36, "spread": "0.14 eV (28%)"}, "vibrations": "calculated", "log10_prefactor_per_second_at_400_C": 13.0, "notes_on_the_results": {"doubts": ["Its top is that of an earlier step, on the one way that DFT traced back from its path's start, and another way might be lower."]}}, "other_reactions": [{"equation": "O–H* + MoOCl₄ → O–MoCl₄(OH)*", "doubts": ["Some of these results are doubtful; see the notes after them."], "r²SCAN+rVV10": {"reaction_energy_eV": -0.13}, "notes_on_the_results": {"doubts": ["At 400 °C its product mostly falls back.", "Its product is only a shoulder just past the saddle, and no settled form of it was found."]}}]}}, "inhibitor_on_the_clean_surfaces": {"TiN(100)": {"whole_molecule": {"held_by": "1 bond between its P and the face's N and 3 bonds between its O and the face's Ti", "shortest_distances_Å": {"its P to the face's N": 1.66, "its O to the face's Ti": 2.11}, "its_most_stretched_bond": "P–O, by 15%", "bader_charge_of_the_bound_molecule_e": -0.02, "binding_energy_eV": {"r²SCAN+rVV10": -1.8, "rev-vdW-DF2": -1.46, "optB88-vdW": -1.58, "spread": "0.34 eV (19%)"}, "vibrations": "calculated", "desorption": {"log10_prefactor_per_second_at_400_C": 20.7, "log10_rate_constant_per_second": {"r²SCAN+rVV10": [4.7, 8.3, 10.5], "rev-vdW-DF2": [7.9, 10.8, 12.5], "optB88-vdW": [6.7, 9.9, 11.8], "spread": [3.2, 2.5, 2.0]}}}, "fastest_reaction_by_r²SCAN+rVV10_at_400_C": {"equation": "BuPO₃H₂ → O₂P(OH)Bu* + H*, by O–H scission, with the H going to the face's N", "doubts": ["Some of these results are doubtful; see the notes after them."], "sort": "scission of its O–H bond at the face's N", "bader_charge_of_the_gas's_atoms_at_its_end_e": -0.43, "reaction_energy_eV": {"r²SCAN+rVV10": -2.67, "rev-vdW-DF2": -2.26, "optB88-vdW": -2.5, "spread": "0.41 eV (15%)"}, "vibrations": "calculated", "notes_on_the_results": {"doubts": ["No barrier was found on the path to its product, so its rate is an upper limit."]}}, "notes_on_the_results": {"doubts": ["The bound molecule's P has become five-fold, by a covalent bond to the face's N. The binding includes that addition, and no barrier to it was searched for."]}}, "SiO₂": {"cell": "1.45 nm², 101 atoms before the gas, 1×1 k-points and 540 eV", "whole_molecule": {"held_by": "2 hydrogen bonds between its O and the face's H and 2 hydrogen bonds between its H and the face's O", "shortest_distances_Å": {"its O to the face's H": 1.61, "its H to the face's O": 1.77}, "bader_charge_of_the_bound_molecule_e": 0.02, "binding_energy_eV": {"r²SCAN+rVV10": -1.62, "rev-vdW-DF2": -1.52, "optB88-vdW": -1.73, "HSE06-D3(BJ)": -1.7, "ωB97M-V": -1.57, "spread": "0.21 eV (13%)"}, "vibrations": "calculated", "desorption": {"log10_prefactor_per_second_at_400_C": 20.5, "log10_rate_constant_per_second": {"r²SCAN+rVV10": [5.8, 9.1, 11.2], "rev-vdW-DF2": [6.8, 9.9, 11.8], "optB88-vdW": [4.8, 8.3, 10.5], "HSE06-D3(BJ)": [5.0, 8.5, 10.7], "ωB97M-V": [6.3, 9.5, 11.5], "spread": [2.0, 1.6, 1.3]}}}, "fastest_reaction_by_r²SCAN+rVV10_at_400_C": {"equation": "OH* + BuPO₃H₂ → O₂P(OH)Bu* + H₂O", "sort": "condensation of its O–H with the face's O–H group", "lengths_at_its_top_Å": {"O–H, parting": 1.57, "Si–O, parting": 2.0, "H–O, forming": 1.0, "Si–O, forming": 1.71}, "reaction_energy_with_the_by_product_in_the_gas_eV": {"r²SCAN+rVV10": -0.85, "rev-vdW-DF2": -0.8, "optB88-vdW": -0.96, "HSE06-D3(BJ)": -0.97, "ωB97M-V": -0.88, "spread": "0.17 eV (20%)"}, "the_same_with_the_product_settled_to_a_lower_form_which_the_rates_do_not_use_eV": {"r²SCAN+rVV10": -1.06, "rev-vdW-DF2": -1.01, "optB88-vdW": -1.19, "HSE06-D3(BJ)": -1.18, "ωB97M-V": -1.04, "spread": "0.18 eV (17%)"}, "desorption_barrier_of_the_by_product_eV": {"r²SCAN+rVV10": 0.46, "rev-vdW-DF2": 0.36, "optB88-vdW": 0.41, "HSE06-D3(BJ)": 0.38, "ωB97M-V": 0.41, "spread": "0.10 eV (22%)"}, "vibrations": "calculated", "log10_prefactor_per_second_at_400_C": 12.1}, "other_reactions": [{"equation": "BuPO₃H₂ → O₂P(OH)Bu* + H*, by O–H scission, opening one of the face's Si–O bonds", "doubts": ["Some of these results are doubtful; see the notes after them."], "r²SCAN+rVV10": {"reaction_energy_eV": -1.45}, "notes_on_the_results": {"doubts": ["At 400 °C its product mostly falls back.", "Its top has no imaginary vibration among the atoms that were moved, so it's very flat, or needs more of the face to move.", "Its reaction energy is that of a lower form of the product, to which no way was calculated."]}}]}}, "inhibitor_layers": {"TiN(100)": {"form": "a layer of PC₄H₁₀O₃ from BuPO₃H₂, held by O–Ti bonds (BuPO₃H₂ → PC₄H₁₀O₃* + ½ H₂)", "doubts": ["Some of these results are doubtful; see the notes after them."], "molecules_in_the_cell": 10, "molecules_per_nm2": 5.6, "height_Å": 8.7, "bonds_to_the_face": {"O–Ti": {"for_each_molecule": 2.0, "mean_Å": 2.04}}, "share_of_the_face_hidden_from_above": 1.0, "widest_opening_from_above_Å": 0.0, "widest_opening_with_one_missing_Å": 1.9, "energy_of_adding_the_first_eV": {"r²SCAN+rVV10": -3.25, "rev-vdW-DF2": -2.82, "optB88-vdW": -3.09, "spread": "0.43 eV (13%)"}, "loss_by_heat": {"equation": "2 PC₄H₁₀O₃* → PC₄H₁₀O₂* + PC₄H₉O₃* + HO*", "doubts": ["An acid's layer on a metal may also decompose by C–H scission, which wasn't searched, and so may go far sooner than this.", "Some of these results are doubtful; see the notes after them."], "reaction_energy_eV": {"r²SCAN+rVV10": 2.65, "rev-vdW-DF2": 2.56, "optB88-vdW": 2.51, "spread": "0.14 eV (5%)"}, "vibrations": "calculated and estimated", "notes_on_the_results": {"doubts": ["By r²SCAN+rVV10 at 400 °C its product mostly falls back, so its rate of crossing is an upper limit on its decomposing by this path.", "In 2 PC₄H₁₀O₃* → PC₄H₁₀O₂* + PC₄H₉O₃* + HO* nothing was followed to the gas. Its products lie where the path ended, which may be far above their lowest places. So the molecule may decompose nearly as fast as it crosses that top."]}}, "loss_by_H₂": {"equation": "C₄H₁₀O₃P* + H₂ → BuPO₃H₂ + H*", "doubts": ["Some of these results are doubtful; see the notes after them."], "vibrations": "calculated", "notes_on_the_results": {"doubts": ["A stretch of its way has no located saddle, and a higher one may lie there.", "This is of H₂'s binding. No bound state of the whole molecule was found."]}}, "notes_on_the_results": {"doubts": ["The program warned of the cell with 6 molecules (density in vacuum).", "The program warned of the cell with 7 molecules (density in vacuum).", "The program warned of the cell with 8 molecules (density in vacuum).", "The program warned of the cell with 9 molecules (density in vacuum).", "The program warned of the cell with 10 molecules (density in vacuum).", "The program warned of the cell with 11 molecules (density in vacuum).", "The program warned of the layer with a hole (density in vacuum)."]}}, "SiO₂": {"form": "a layer of PC₄H₁₀O₃ from BuPO₃H₂, held by O–Si bonds, in place of some of the face's OH (BuPO₃H₂ + OH* → PC₄H₁₀O₃* + H₂O)", "molecules_in_the_cell": 5, "molecules_per_nm2": 3.4, "height_Å": 6.0, "bonds_to_the_face": {"O–Si": {"for_each_molecule": 1.0, "mean_Å": 1.62}}, "hydrogen_bonds": {"the face's O–H to its O": {"for_each_molecule": 0.2, "mean_Å": 1.59}, "its O–H to the face's O": {"for_each_molecule": 0.2, "mean_Å": 1.89}}, "share_of_the_face_hidden_from_above": 0.88, "widest_opening_from_above_Å": 2.2, "widest_opening_with_one_missing_Å": 2.9, "face's_protons_left_in_the_cell": {"O–H": 1}, "energy_of_adding_the_first_eV": {"r²SCAN+rVV10": -1.03, "rev-vdW-DF2": -1.0, "optB88-vdW": -1.17, "HSE06-D3(BJ)": -1.16, "ωB97M-V": -1.01, "spread": "0.17 eV (17%)"}, "loss_by_heat": {"equation": "C₄H₁₀O₃P* + H* → BuPO₃H₂", "doubts": ["Some of these results are doubtful; see the notes after them."], "note": "In r²SCAN+rVV10 its top is crossed far faster than this, and the rate is set by the escape of what leaves.", "reaction_energy_with_the_by_product_in_the_gas_eV": {"r²SCAN+rVV10": 3.76, "rev-vdW-DF2": 3.46, "optB88-vdW": 3.73, "HSE06-D3(BJ)": 3.72, "ωB97M-V": 3.72, "spread": "0.30 eV (8%)"}, "vibrations": "calculated", "notes_on_the_results": {"doubts": ["The layer is crowded, in that its weakest molecule gains 0.4 eV less than a lone one in r²SCAN+rVV10. Any one molecule's loss can relieve that, so a fast loss may only thin the layer.", "At the end of the path of C₄H₁₀O₃P* + H* → BuPO₃H₂, what should leave has given a proton away, and is still bonded to the face's Si. So that state isn't the equation's products, and no energy is given for those on the surface."]}}, "loss_by_H₂": {"equation": "C₄H₁₀O₃P* + H₂ → BuPO₃H₂ + H*", "doubts": ["Some of these results are doubtful; see the notes after them."], "vibrations": "calculated", "notes_on_the_results": {"doubts": ["The layer is crowded, in that its weakest molecule gains 0.4 eV less than a lone one in r²SCAN+rVV10. Any one molecule's loss can relieve that, so a fast loss may only thin the layer."]}}}}, "precursor_on_a_full_layer": {"TiN(100)": {"cell": "1.78 nm², with 340 atoms in the slab and its layer, 2×2 k-points and a cutoff of 540 eV", "doubts": ["Some of these results are doubtful; see the notes after them."], "whole_molecule": {"held_by": "the charge that it has traded with the surface, with no bond or hydrogen bond, going by distances", "shortest_distances_Å": {"its Mo to an inhibitor's H": 2.89}, "height_of_its_Mo_above_the_undisturbed_layer's_highest_heavy_atom_Å": 3.1, "bader_charge_of_the_bound_molecule_e": -0.65, "binding_energy_eV": {"r²SCAN+rVV10": -1.49, "rev-vdW-DF2": -1.19, "optB88-vdW": -1.42, "spread": "0.30 eV (20%)"}, "vibrations": "estimated", "desorption": {"log10_prefactor_per_second_at_400_C": 16.6, "log10_rate_constant_per_second": {"r²SCAN+rVV10": [3.6, 6.5, 8.3], "rev-vdW-DF2": [6.5, 8.8, 10.2], "optB88-vdW": [4.3, 7.1, 8.8], "spread": [2.9, 2.3, 1.9]}}}, "notes_on_the_results": {"doubts": ["The bound precursor is partly or wholly an ion, with no bond to the face or the layer. Such ions repel, so this binding holds only for about one to a cell, and doesn't show that they would fill the sites. No hybrid checked that transfer of charge, which semilocal functionals tend to overstate."]}}, "SiO₂": {"cell": "1.45 nm², with 181 atoms in the slab and its layer, 1×1 k-points and a cutoff of 540 eV", "not_searched": ["The clean face's reaction O–H* + MoOCl₄ → O–MoCl₄(OH)* wasn't searched here."], "whole_molecule": {"held_by": "no bond or hydrogen bond, going by distances", "shortest_distances_Å": {"its Mo to an inhibitor's O": 2.58}, "height_of_its_Mo_above_the_undisturbed_layer's_highest_heavy_atom_Å": -2.4, "bader_charge_of_the_bound_molecule_e": -0.02, "binding_energy_eV": {"r²SCAN+rVV10": -0.88, "rev-vdW-DF2": -0.68, "optB88-vdW": -1.02, "HSE06-D3(BJ)": -0.96, "spread": "0.34 eV (39%)"}, "vibrations": "estimated", "desorption": {"log10_prefactor_per_second_at_400_C": 16.6, "log10_rate_constant_per_second": {"r²SCAN+rVV10": [10.6, 11.9, 12.8], "rev-vdW-DF2": [12.4, "at once", "at once"], "optB88-vdW": [9.2, 10.9, 11.9], "HSE06-D3(BJ)": [9.8, 11.3, 12.3], "spread": [3.2, null, null]}}}, "fastest_reaction_by_r²SCAN+rVV10_at_400_C": {"equation": "[C₄H₉O₃P]H* + MoOCl₄ → [C₄H₉O₃P]MoOCl₃* + HCl, where the inhibitor's group is in square brackets", "doubts": ["Some of these results are doubtful; see the notes after them."], "sort": "an attack at the inhibitor's own O–H", "lengths_at_its_top_Å": {"O–H, parting": 1.47, "H–Cl, forming": 1.4, "Mo–O, forming": 2.2}, "reaction_energy_with_the_by_product_in_the_gas_eV": {"r²SCAN+rVV10": -0.05, "rev-vdW-DF2": 0.04, "optB88-vdW": -0.25, "HSE06-D3(BJ)": -0.16, "spread": "0.29 eV"}, "vibrations": "calculated and estimated", "log10_prefactor_per_second_at_400_C": 12.6, "notes_on_the_results": {"doubts": ["Its saddle wasn't followed down to the reactants and the products.", "Its product's acid group has another O that could also bond to the Mo. That chelate wasn't searched for, and may be lower.", "In the learned potential its products didn't keep the equation's bonds while they lay together on the surface, so only their energy apart is given."]}}}}, "precursor_on_a_layer_with_one_molecule_missing": {"TiN(100)": {"cell": "1.78 nm², with 322 atoms in the slab and its layer, 2×2 k-points and a cutoff of 540 eV", "doubts": ["Some of these results are doubtful; see the notes after them."], "whole_molecule": {"held_by": "the charge that it has traded with the surface, with no bond or hydrogen bond, going by distances", "shortest_distances_Å": {"its Mo to an inhibitor's H": 2.92}, "height_of_its_Mo_above_the_undisturbed_layer's_highest_heavy_atom_Å": 0.1, "bader_charge_of_the_bound_molecule_e": -0.87, "binding_energy_eV": {"r²SCAN+rVV10": -1.96, "rev-vdW-DF2": -1.45, "optB88-vdW": -1.8, "spread": "0.51 eV (26%)"}, "vibrations": "estimated", "desorption": {"log10_prefactor_per_second_at_400_C": 16.6, "log10_rate_constant_per_second": {"r²SCAN+rVV10": [-0.9, 3.0, 5.5], "rev-vdW-DF2": [4.0, 6.8, 8.6], "optB88-vdW": [0.6, 4.2, 6.4], "spread": [4.9, 3.8, 3.1]}}}, "fastest_reaction_by_r²SCAN+rVV10_at_400_C": {"equation": "[C₄H₉O₃P]H* + MoOCl₄ → [C₄H₉O₃P]MoOCl₃* + HCl, where the inhibitor's group is in square brackets", "sort": "an attack at the inhibitor's own O–H", "lengths_at_its_top_Å": {"O–H, parting": 1.06, "H–Cl, forming": 1.72, "Mo–O, forming": 2.44}, "reaction_energy_with_the_by_product_in_the_gas_eV": {"r²SCAN+rVV10": -1.68, "rev-vdW-DF2": -0.45, "optB88-vdW": -0.92, "spread": "1.23 eV (73%)"}, "desorption_barrier_of_the_by_product_eV": {"r²SCAN+rVV10": 0.48, "rev-vdW-DF2": 0.43, "optB88-vdW": 0.5, "spread": "0.07 eV (15%)"}, "vibrations": "estimated", "log10_prefactor_per_second_at_400_C": 10.9}, "note_on_the_rates": "They take the molecule to wait as the bound ion, whose coverage isn't known. An empty site's rate, which is an upper limit, has a log10 of 4.0 at 400 °C in r²SCAN+rVV10.", "notes_on_the_results": {"doubts": ["The bound precursor is partly or wholly an ion, with no bond to the face or the layer. Such ions repel, so this binding holds only for about one to a cell, and doesn't show that they would fill the sites. No hybrid checked that transfer of charge, which semilocal functionals tend to overstate."]}}, "SiO₂": {"cell": "1.45 nm², with 165 atoms in the slab and its layer, 1×1 k-points and a cutoff of 540 eV", "not_searched": ["The clean face's reaction O–H* + MoOCl₄ → O–MoCl₄(OH)* wasn't searched here."], "whole_molecule": {"held_by": "bonding of its Mo to an inhibitor's O and hydrogen bonding of its Cl to the face's H", "shortest_distances_Å": {"its Cl to the face's H": 2.21, "its Mo to an inhibitor's O": 2.17}, "height_of_its_Mo_above_the_undisturbed_layer's_highest_heavy_atom_Å": -2.9, "bader_charge_of_the_bound_molecule_e": -0.09, "binding_energy_eV": {"r²SCAN+rVV10": -1.31, "rev-vdW-DF2": -1.22, "optB88-vdW": -1.56, "HSE06-D3(BJ)": -1.48, "spread": "0.34 eV (26%)"}, "vibrations": "estimated", "desorption": {"log10_prefactor_per_second_at_400_C": 17.4, "log10_rate_constant_per_second": {"r²SCAN+rVV10": [5.6, 8.3, 9.9], "rev-vdW-DF2": [6.5, 8.9, 10.5], "optB88-vdW": [3.2, 6.4, 8.4], "HSE06-D3(BJ)": [3.9, 7.0, 8.8], "spread": [3.3, 2.5, 2.1]}}}, "other_reactions": [{"equation": "O–H* + MoOCl₄ → O–MoOCl₃* + HCl", "r²SCAN+rVV10": {"reaction_energy_with_the_by_product_in_the_gas_eV": 0.14}}]}}, "comparison": {"about": "These are calculated steps on ideal slabs, and no forecast of whether or where a film grows, even where the methods agree. A rule that we built on such steps called 22 of 50 published cases of selective deposition rightly (44%), where always saying “no selectivity” gets 25. What follows comes from the same states as the rates above. The precursor's uptake is how often an empty site gains it for at least a second. Where the bound molecule stays that long, every collision is assumed to count, less any that a calculated saddle before that state turns back. Otherwise it's the collisions times the chance of its likeliest reaction that leaves its central atom there. It has a range where a product can fall back or carry that atom off, or where the whole molecule, if it ignored its neighbours, would fill most sites but leaves within a second, as the further step that uses that state up takes a second or no time. Where r²SCAN+rVV10 has a by-product leave within that second, its calculated exit is the further step, and gives no range. By our own criterion the inhibitor stays where a lone molecule takes the layer's form within 100 s at 100 Pa, and then can't return to the gas within a second. A form that loses an H to a metal, or an acidic one to a bare metallic nitride's N or a metal's adsorbed O (whose hop to the metal is assumed), stays instead unless it's over 0.2 eV uphill in free energy, with that H adsorbed or gone as H₂ at 0.1 Pa, and always where we lack the H's energy. The layer is then taken to be complete, unless heat removes one of its molecules, or takes one over the top of a scission on a metal (other than a β hydrogen's), within a second, which may only thin it, and the precursor then has no rate. Nor has it where a form that wouldn't last crosses such a top, or loses one of two fragments other than H, sooner than it returns to the gas. Otherwise, where no form stays the surface is taken to be clean, though a few molecules may still break there, and where only another form does, whose layer wasn't calculated, the precursor has no rate. A layer is full by our own cut-off on what a further molecule gains, and a missing molecule's site is as it was before the inhibitor came. Further bonds, cross-links and reactions of a molecule's leftover ligands are left out, and only a few sorts of loss were searched. A form that has given off a by-product is assumed not to return, though on a hydroxylated oxide it might, by taking a neighbouring OH's proton.", "the_inhibitor's_fate": {"TiN(100)": {"note": "These leave out a possible way of decomposing, which wasn't searched.", "r²SCAN+rVV10": ["stays", "stays", "stays"], "rev-vdW-DF2": ["stays", "stays", "stays"], "optB88-vdW": ["stays", "stays", "stays"]}, "SiO₂": {"r²SCAN+rVV10": ["stays", "stays", "stays"], "rev-vdW-DF2": ["stays", "stays", "stays"], "optB88-vdW": ["stays", "stays", "stays"], "HSE06-D3(BJ)": ["stays", "stays", "stays"], "ωB97M-V": ["stays", "stays", "stays"]}}, "log10_of_the_precursor's_uptake_on_TiN(100)_over_that_on_SiO₂": {"without the inhibitor": {"r²SCAN+rVV10": [2.7, 3.1, 3.3], "rev-vdW-DF2": [3.6, 3.8, 3.8], "optB88-vdW": [2.4, 2.8, 3.0], "spread": [1.2, 1.0, 0.8]}}, "at_400_C": {"the inhibitor": "By r²SCAN+rVV10, on TiN(100) the inhibitor stays, and on SiO₂ it stays. On TiN(100) the layer's form lasts only if the H that it loses is carried off. On TiN(100) the layer may decompose far sooner than calculated, by a scission that wasn't searched.", "without the inhibitor": "By r²SCAN+rVV10, on TiN(100) the precursor binds by 6.1 eV and stays, and is assumed to be taken up at every collision, which is an upper limit, as any barrier on its way in is left out. On TiN(100) its bound state already has a bond far longer than in the gas, and so is partly reacted. On SiO₂ the precursor is taken up by reacting (O–H* + MoOCl₄ → O–MoOCl₃* + HCl), at about 10^1 s⁻¹. On SiO₂ that reaction may have an easier way than the one that is given, so the rate may be too low. Its calculated uptake is at least tenfold faster on TiN(100) by all 3 methods. It's over 1 s⁻¹ on both by all 3 methods."}}, "run_times": {"about": "Measured hours of all the calculations that this pair draws on, most of which other records share. A card is a GPU.", "programs": ["dft", "dft", "PET-MAD-S 1.6.0", "dft-python", "simple-dftd3 1.7"], "r²SCAN+rVV10": {"core_hours": 2953.04}, "rev-vdW-DF2": {"core_hours": 275.07}, "optB88-vdW": {"core_hours": 298.72}, "HSE06-D3(BJ)": {"core_hours": 29.63, "card_hours": 0.2}, "ωB97M-V": {"core_hours": 7.03, "card_hours": 0.37}, "searches, and other runs": {"core_hours": 1658.46, "card_hours": 0.29}}}